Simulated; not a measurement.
{"formula": "InS", "space_group": "R3m", "property": "point defect", "of": {"defect": "N on S's site", "site": ["S", "3a", 0, 0, 0.2853]}, "method": {"name": "r²SCAN+rVV10 supercell at one k-point, searched from several starting structures in PBEsol, corrected for its size, and set against HSE06's band edges", "program": "VASP 6.6.1, with our DFT code for the band edges and the permittivity, and pydefect 0.10.1 for the correction", "known_error": "Twenty-four acceptors' levels were 0.26 eV from measured ones on average, and mostly too deep; formation energies were 0.5 eV off for Schottky and Frenkel pairs, nearly all in halides, and a like calculation of neutral oxygen vacancies was 0.8 eV off."}, "notes": ["Charges from +1 to −1 were calculated, in a supercell of 48 atoms whose images lie 11.4 Å apart. There, at one mean-value k-point, away from Γ, VASP relaxed eleven defect structures with PBEsol, and then, with r²SCAN+rVV10, the best at each charge that the defect held. A relaxation stops, often at its first step in the second functional, once it is predicted to gain under 4 meV more in the first or 8 meV in the second, and that gain is counted. One that runs out of steps may have up to 50 meV left. The size correction (after Kumagai and Oba) uses a static permittivity of 6.7 to 9.8 by axis. Of two sites it is on the one that is lowest at a charge of −1, by 0.00 eV in PBEsol. Its other charges were started only there, and on another site its levels may differ.", "N₂ is taken as no richer than at 1000 K and 1 bar, and all else is at 0 K.", "The remaining notes are on the crystal's structure and ground state.", "The gap in r²SCAN+rVV10 is typically 20 to 30% too narrow, by our tests."], "caution": "Some of these results are doubtful; see the notes after them.", "values": {"host_band_gap_eV": 1.66, "stable_charges": [0, -1], "transition_levels": [{"charges": "0/-1", "above_valence_band_eV": 0.7, "below_conduction_band_eV": 0.96}], "formation_energy_with_fermi_level_at_valence_band_top_eV": {"+1": 2.93, "0": 2.44, "-1": 3.14}, "formation_energy_with_fermi_level_in_mid_gap_eV": 2.31, "growth_for_these_energies": {"favours_the_defect": "most", "chemical_potentials_from_elements_at_0_K_eV": {"N": -1.03, "S": -1.39}, "in_equilibrium_with": ["elemental In", "N₂ gas at 1000 K and 1 bar"]}, "unpaired_electrons": {"0": 1, "-1": 0}, "capture_of_a_carrier": {"charge_before": 0, "captures": "electron", "zero_phonon_line_eV": 0.95, "relaxation_energy_eV": 0.18, "mean_phonon_energy_meV": 25, "huang_rhys_factor": 7.2, "classical_barrier_to_nonradiative_capture_eV": 0.86, "emission_peak_if_radiative_eV": 0.78, "emission_width_at_300_K_eV": 0.23}}, "structure": {"cell": {"a": 3.869, "c": 24.354}, "sites": [["In", "3a", 0, 0, 0], ["In", "3a", 0, 0, 0.1146], ["S", "3a", 0, 0, 0.2853], ["S", "3a", 0, 0, 0.4959]], "relaxed_in": "r²SCAN+rVV10", "starting_structure": "a calculated one from the Open Quantum Materials Database"}, "ground_state": {"method": "r²SCAN+rVV10", "program": "our DFT code", "energy_above_hull_meV_per_atom": 14, "magnetic_order": "none"}, "notes_on_the_results": {"notes": ["Aligned by the mean electrostatic potential, HSE06's valence-band top lies 0.27 eV below r²SCAN+rVV10's, and its conduction-band bottom 0.16 eV above r²SCAN+rVV10's, whose gap is 1.23 eV with the supercell's settings. Unless it is said below, a deep level stays put while those edges move, so its depth changes by that edge's shift.", "No positive state was found to be stable in the gap (though the crossing (+1/0) lies only 0.49 eV inside the valence band).", "At a charge of −1, it has 3 In at 2.13 Å, where S had 3 In at 2.52 Å, and lies 0.3 Å off the site. At a charge of 0, with one unpaired electron and 54% of the atoms' spin on one N, it has 3 In at 2.14 Å, where S had 3 In at 2.52 Å, and lies 0.5 Å off the site.", "At a charge of 0 the defect can capture an electron from the conduction-band bottom, which frees 0.95 eV. The atoms then move, by 2.1 amu^½ Å in mass-weighted distance, and give 0.18 eV to phonons, so the emission peaks at 0.78 eV. Of that relaxation, 0.07 eV is the correction for the cell's size, mostly for the ions' polarisation beyond it. The motion and its forces are only those within the cell. By the forces that set off that motion, the phonons' mean energy is 25 meV, and so the Huang–Rhys factor is 7.2. That makes the band 0.15 eV wide at half its height in the cold, and 0.23 eV at 300 K. The two states' parabolas cross 0.86 eV up, which is the classical barrier to capture without light. Any error in HSE06's gap passes into these energies. Stiff modes rule the phonons' mean energy, so the Huang–Rhys factor is a lower bound. In our tests in GaN, this method's emission peaks were 0.15 to 0.9 eV too low.", "At a charge of +1, where it isn't stable, the last carriers may be the band's own, which only so small a cell holds near the defect. Only the nearest neighbours are listed, so longer bonds may be left out.", "The remaining notes are on the crystal's structure and ground state.", "The crystal lies 14 meV per atom above another structure of this formula, a measured one (COD 1540925) in space group Pnnm."]}, "run_times": {"this_property": ["Our DFT code, r²SCAN single point, 2 runs (4 atoms): 6 s (100 k-points) and 9 s (432 k-points) on 4 vCPUs (AMD EPYC).", "Our DFT code, r²SCAN single point with band energies, 2 runs (4 atoms, 100 k-points): 6 s (bands at 3 k-points) and 9 s (bands at 82 k-points) on 4 vCPUs (AMD EPYC).", "Our DFT code, HSE06 single point with band energies (4 atoms, 196 k-points, bands at 1 k-point): 36 s on 16 vCPUs (AMD EPYC).", "Our DFT code, r²SCAN single point with band energies (4 atoms, 256 k-points, bands at 4 k-points): 6 s on 4 vCPUs (AMD EPYC).", "Our DFT code, r²SCAN DFPT Γ-point phonons, permittivity and Born charges with their ground state (4 atoms, 256 k-points, 1,372-point k-mesh for the density and further k-points of its own for the field's response): 35 s on 16 vCPUs (AMD EPYC).", "pydefect, finite-size charge corrections, 12 runs: 2 to 3 s each on 4 vCPUs (Intel Xeon), summing to 25 s.", "Its runs, timed or not, include those on the perfect crystal, and any on an element, but not those behind its hull of competing phases."]}}